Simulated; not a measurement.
{"formula": "Bi5Al3Cl12", "space_group": "R-3c", "property": "orbital make-up of the electronic states", "method": {"name": "r²SCAN+rVV10, with Löwdin's projections of the states", "program": "our DFT code", "known_error": "In our tests on 61 crystals, our DFT code and VASP agreed within 0.05 eV on a centre and 1 point on a share nine times in ten, but another choice of orbitals often changes a share by 10 to 60% of itself, and typically moves a centre by 0.1 eV, or by 0.3 for an early metal's d and 0.7 for a metal's p."}, "notes": ["Our DFT code projects the states on free atoms' orbitals, made orthogonal by Löwdin's method, and our own script averages over energy, so counts and shares are approximate.", "A shell's centre is the mean energy of the middle 80% of its filled states, over all its element's atoms, and its marks are the means around their 10% and 90% points. Its count includes its share of the bonds, so a formally empty shell has one too.", "Energies are from the valence-band top, and states are counted down to −17 eV. A shell may have gaps between its marks, so its centre is a mean and needn't be a level. Weight in a distant band can pull a mark far out, and the centre too.", "The shares of the highest filled and the lowest empty state are means over any states that are degenerate with them. Those within 0.3 eV can differ, since a flatter band nearby can outweigh that state.", "The rest of the states lies in shells that aren't named, such as most elements' outer s, or in no orbital, as between the atoms.", "These states are calculated without spin–orbit coupling, which would split Bi 6p.", "The remaining notes are on the crystal's structure and ground state.", "Without spin–orbit coupling, the gap in r²SCAN+rVV10 of a compound of Pb, Bi or Po can be far wider than the real one, as it is in PbTe and Bi₂Te₃.", "With spin–orbit coupling a gap in r²SCAN+rVV10 is usually too narrow, so it needn't be nearer the real one than the gap without."], "caution": "The crystal's structure or ground state is in some doubt; see the notes after the results.", "structure": {"cell": {"a": 11.74, "c": 29.871}, "sites": [["Bi", "12c", 0, 0, 0.1711], ["Bi", "18e", 0.1606, 0, 0.25], ["Al", "18e", 0.5258, 0, 0.25], ["Cl", "36f", 0.0037, 0.4235, 0.1912], ["Cl", "36f", 0.0527, 0.216, 0.4103]], "relaxed_in": "r²SCAN+rVV10", "starting_structure": "a measured one from the Crystallography Open Database"}, "values": {"filled_shells": {"Bi 6s": {"electrons_per_atom": 1.9, "centre_eV": -9.45, "lower_mark_eV": -12.2, "upper_mark_eV": -5.3}, "Bi 6p": {"electrons_per_atom": 2.6, "centre_eV": -1.35, "lower_mark_eV": null, "upper_mark_eV": -0.1}, "Al 3p": {"electrons_per_atom": 1.5, "centre_eV": null, "lower_mark_eV": null, "upper_mark_eV": -2.8}, "Cl 3p": {"electrons_per_atom": 5.5, "centre_eV": -2.46, "lower_mark_eV": -4.3, "upper_mark_eV": -1.3}}, "shares_within_0.3_eV_of_the_valence_band_top_percent": {"Bi 6p": 69, "Cl 3p": 25, "Bi 6s": 3, "the rest": 3}, "shares_within_0.3_eV_of_the_conduction_band_bottom_percent": {"Bi 6p": 89, "Cl 3p": 7, "Bi 6s": 1, "the rest": 3}, "shares_of_the_highest_filled_state_percent": {"Bi 6p": 68, "Cl 3p": 26, "Bi 6s": 3, "Al 3p": 1, "the rest": 3}, "shares_of_the_lowest_empty_state_percent": {"Bi 6p": 90, "Cl 3p": 6, "Bi 6s": 1, "the rest": 3}}, "ground_state": {"method": "r²SCAN+rVV10", "program": "our DFT code", "energy_above_hull_meV_per_atom": 16, "magnetic_order": "none"}, "notes_on_the_results": {"notes": ["Part of Al 3p lies far down, among the s bands, which pull its lower mark down to −14.8 eV, and can pull its centre too, which comes out at −8.43 eV, so neither is given as a value.", "Part of Bi 6p lies far down, among the s bands, which pull its lower mark down to −6.5 eV, so that isn't given as a value.", "The remaining notes are on the crystal's structure and ground state.", "The ground state's band edges weren't searched for again with spin–orbit coupling, so its gap with that may be too wide."]}, "run_times": {"this_property": ["Our DFT code, r²SCAN+rVV10 single point with density of states (40 atoms, 3×3×3 k-mesh, 6×6×6 k-mesh for the density of states): 1.8 min on 16 vCPUs (AMD EPYC)."]}}